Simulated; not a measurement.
{"material": "amorphous SiO₂/largely crystalline HfO₂ with an oxide layer of 75% Li and 25% Ta", "family": "dipole layers between amorphous silica and largely crystalline hafnia", "design": {"dopant": "Ta", "codopant": "Li", "share": 75}, "added_cations_1e14_per_cm2": {"Li": 5.44, "Ta": 1.81}, "method": "Learned potentials made this structure. NEP89 quenched the two films, and PET-MAD relaxed them, and then, with every mass set to 25 u, melted the middle of the stack at 5000 K, held it at 3200 K for 4.5 ps, cooled it to 1400 K in 9 ps and then to 100 K, and relaxed it. r²SCAN at 500 eV (PAW, Γ point, dipole correction) then relaxed it for up to 12 steps, towards 0.12 eV/Å. Atoms tagged 0 stayed where the potentials put them, and those tagged 2 moved as one body. The undoped stacks' and crystalline oxides' values were calculated beforehand in the DFT code, with the same PAW files. A threshold shift is the vacuum step of a blank, which is the same stack with a layer of HfO₂, less this stack's.", "check_against_measurements": "This method missed its check: for six elements, differences between mean shifts were 0.32 V off, where 0.25 was allowed and predicting no change gives 0.44. That supports a large change's direction, and not its size. The other quantities are unchecked. No measured shift was compared for Li.", "limits": "There is no silicon channel, gate metal or fixed charge, and the layer was put at the interface by hand. The potentials have no explicit long-range electrostatics. PET-MAD's energies favour large dipoles more than r²SCAN's do, so it probably exaggerates differences between layers. The slab's free faces can set its gap. The melt's height is fixed by an assumed volume for each oxide, which the added thickness mostly repeats.", "note": "This is one small glass. Its step scatters from glass to glass by 0.6 to 1.2 V, depending on the layer, so only the mean of many is a prediction. A state's shares are as the DFT code divides it among the atoms, and another division would give other shares.", "zero_of_the_shifts": "The blank only adds HfO₂ to HfO₂, which should shift nothing, yet its vacuum step lies 0.26 ± 0.05 V from that of the stack with no layer, for an unknown cause. So the zero of these shifts is unsure by about that much, and those from the blank were mostly more negative than the measured ones.", "threshold_shift_of_all_cells_V": {"mean": -0.899, "standard_error": 0.077, "cells": 127, "mean_from_the_stack_with_no_layer": -0.644}, "r2SCAN": {"vacuum_step_hafnia_less_silica_eV": -0.339, "slab_gap_eV": 3.537, "highest_filled_state_shares": {"Si": 0.0, "O": 0.95, "Hf": 0.05, "Li": 0.0, "Ta": 0.0}, "lowest_empty_state_shares": {"Si": 0.45, "O": 0.52, "Hf": 0.0, "Li": 0.02, "Ta": 0.0}, "threshold_shift_V": -1.189, "largest_force_left_eV_per_angstrom": 0.046, "dopants": {"Li": {"effective_coordination_number": 2.68, "oxygen_bond_angstrom": 1.943, "share_of_its_oxygens_on_Si": 1.0, "share_of_its_oxygens_on_Hf": 0.07}, "Ta": {"effective_coordination_number": 5.36, "oxygen_bond_angstrom": 1.937, "share_of_its_oxygens_on_Si": 0.27, "share_of_its_oxygens_on_Hf": 0.82}}, "Si_O_Si_bridges": 39, "oxygens_on_one_Si": 17, "O_O_bonds": 0}, "structure_from_the_learned_potentials": {"cell_angstrom": [10.5, 10.5, 28.0], "elements": "Si O O O O O O O O O Si O Si O O Si Si Si O O O O Si O O O O O Si O O Si O O O Si Si O O O O O O O O Si O Si O O Si Si Si O Si Si Si Si O O Si O O Si O O O Si O O Si O O O Hf Hf Hf O O Hf Hf O O O O Hf O O O Hf O O Hf O O O Hf O O Hf Hf Hf O Hf O O O O Hf O Hf O O O Hf Hf O O O O Hf O Hf O Hf O O O O Hf O O O O O O O Hf O O O O Hf Hf O Li O Ta Li Li Li O O O O Li Ta O O Li", "tags": "1011111110001011000010010010010011111100010010001011111110001100110001112112111111112222111212121212212112212222211121222121221212221121112112221111111111111111", "positions_angstrom": [[8.77, 5.584, 10.974], [1.604, 3.578, 8.597], [9.17, 1.705, 9.531], [1.474, 6.678, 8.948], [8.65, 4.017, 10.652], [8.085, 9.827, 9.891], [10.332, 2.334, 11.785], [10.367, 5.94, 11.079], [4.932, 9.99, 10.676], [5.848, 6.997, 8.96], [1.526, 3.075, 7.064], [8.261, 9.441, 5.333], [8.798, 2.41, 11.008], [1.726, 1.472, 6.999], [0.203, 9.374, 12.566], [1.815, 8.999, 12.34], [8.939, 3.014, 5.979], [4.393, 4.19, 7.006], [9.164, 0.213, 7.456], [5.529, 4.785, 5.948], [7.962, 6.008, 12.298], [5.599, 0.946, 6.162], [9.341, 0.075, 5.839], [2.487, 10.149, 11.394], [7.541, 5.536, 7.518], [2.897, 3.779, 6.401], [6.489, 4.552, 13.933], [0.413, 10.182, 5.577], [8.28, 0.438, 8.777], [1.82, 7.586, 11.535], [4.138, 5.215, 8.239], [7.196, 8.347, 5.965], [0.028, 8.343, 9.731], [9.837, 0.926, 13.968], [3.697, 2.009, 10.721], [3.834, 0.614, 11.438], [0.641, 8.02, 8.184], [8.482, 9.16, 14.011], [1.435, 9.415, 7.817], [3.192, 10.084, 5.928], [8.231, 4.339, 5.276], [1.855, 1.567, 13.574], [5.116, 2.912, 7.702], [6.744, 0.899, 8.492], [8.281, 6.557, 9.759], [7.1, 5.345, 5.958], [7.702, 2.66, 7.003], [7.386, 6.855, 8.461], [3.714, 7.773, 9.508], [7.171, 6.848, 5.278], [0.826, 7.045, 10.41], [4.473, 6.219, 9.478], [7.546, 5.78, 13.863], [7.607, 1.741, 11.738], [4.479, 9.143, 9.424], [9.945, 9.816, 13.986], [0.333, 2.037, 13.337], [1.708, 10.411, 6.56], [7.702, 8.119, 7.495], [9.097, 1.572, 5.188], [5.048, 4.16, 14.613], [6.989, 7.117, 14.554], [4.488, 10.1, 8.158], [6.295, 1.896, 7.3], [10.362, 7.272, 7.066], [4.497, 0.615, 12.905], [5.653, 8.899, 5.983], [4.717, 10.113, 6.548], [10.487, 3.394, 6.49], [4.317, 5.334, 10.747], [7.503, 8.533, 15.197], [6.218, 9.451, 15.409], [4.624, 6.006, 22.812], [6.366, 2.569, 19.154], [4.946, 5.947, 17.366], [6.063, 9.509, 21.286], [10.237, 2.362, 17.628], [4.553, 5.43, 15.442], [1.073, 6.005, 19.175], [7.625, 0.697, 18.698], [2.303, 7.757, 18.664], [8.434, 8.411, 16.57], [6.13, 0.9, 17.266], [6.303, 5.959, 19.177], [2.182, 6.008, 22.761], [0.812, 2.508, 21.28], [9.875, 9.508, 22.812], [4.948, 0.759, 20.994], [3.859, 1.795, 18.518], [3.682, 1.516, 14.415], [5.095, 2.737, 15.549], [10.197, 7.758, 20.998], [5.053, 9.582, 17.05], [4.949, 7.757, 20.999], [3.742, 0.26, 15.965], [10.198, 4.259, 20.996], [10.143, 9.539, 17.383], [2.182, 2.508, 22.754], [5.988, 7.682, 17.321], [8.728, 4.257, 22.389], [6.066, 2.508, 21.29], [7.838, 4.434, 18.658], [9.875, 6.008, 22.812], [7.568, 7.741, 18.614], [3.881, 4.059, 17.631], [4.948, 4.257, 20.998], [2.224, 0.756, 20.798], [8.755, 6.15, 18.457], [0.814, 6.009, 21.286], [2.182, 9.512, 22.759], [3.476, 4.256, 22.386], [7.433, 2.511, 22.768], [7.476, 4.254, 20.805], [3.522, 6.143, 18.785], [2.195, 4.426, 18.689], [1.918, 7.855, 15.429], [7.476, 0.763, 20.805], [1.181, 2.541, 19.151], [7.475, 7.758, 20.804], [4.623, 9.507, 22.81], [3.476, 0.756, 22.384], [8.985, 0.789, 17.132], [6.062, 6.007, 21.288], [8.924, 5.466, 14.645], [3.477, 7.756, 22.388], [7.433, 9.511, 22.759], [8.811, 9.431, 18.904], [2.226, 4.26, 20.8], [4.045, 3.471, 13.545], [8.728, 7.757, 22.388], [9.876, 2.506, 22.809], [10.197, 0.757, 20.994], [3.518, 9.461, 18.574], [0.99, 0.705, 17.238], [4.624, 2.505, 22.812], [3.465, 7.72, 16.678], [2.536, 8.741, 13.73], [2.342, 0.586, 18.721], [7.433, 6.009, 22.761], [0.981, 9.481, 19.178], [1.107, 3.946, 16.961], [2.226, 7.758, 20.804], [0.813, 9.508, 21.284], [8.729, 0.757, 22.389], [8.868, 2.552, 19.03], [3.262, 3.516, 9.605], [0.307, 9.285, 15.245], [10.395, 4.698, 15.528], [0.629, 2.448, 9.772], [6.894, 0.157, 11.217], [0.392, 5.55, 7.66], [9.125, 3.903, 16.814], [6.373, 4.307, 17.246], [0.16, 3.375, 14.259], [0.913, 7.916, 17.208], [9.449, 9.28, 10.898], [5.242, 2.643, 17.568], [6.279, 9.582, 19.057], [1.11, 6.09, 15.129], [4.493, 3.719, 11.754]]}, "structure_after_r2SCAN": {"cell_angstrom": [10.5, 10.5, 28.0], "elements": "Si O O O O O O O O O Si O Si O O Si Si Si O O O O Si O O O O O Si O O Si O O O Si Si O O O O O O O O Si O Si O O Si Si Si O Si Si Si Si O O Si O O Si O O O Si O O Si O O O Hf Hf Hf O O Hf Hf O O O O Hf O O O Hf O O Hf O O O Hf O O Hf Hf Hf O Hf O O O O Hf O Hf O O O Hf Hf O O O O Hf O Hf O Hf O O O O Hf O O O O O O O Hf O O O O Hf Hf O Li O Ta Li Li Li O O O O Li Ta O O Li", "tags": "1011111110001011000010010010010011111100010010001011111110001100110001112112111111112222111212121212212112212222211121222121221212221121112112221111111111111111", "positions_angstrom": [[8.75, 5.682, 10.972], [1.604, 3.578, 8.597], [9.165, 1.741, 9.484], [1.504, 6.737, 9.088], [8.629, 4.128, 10.594], [8.062, 9.853, 9.909], [10.339, 2.501, 11.678], [10.333, 6.068, 11.182], [4.872, 10.149, 10.686], [5.848, 6.997, 8.96], [1.526, 3.075, 7.064], [8.261, 9.441, 5.333], [8.798, 2.514, 10.925], [1.726, 1.472, 6.999], [0.117, 9.66, 12.504], [1.733, 9.273, 12.32], [8.939, 3.014, 5.979], [4.393, 4.19, 7.006], [9.164, 0.213, 7.456], [5.529, 4.785, 5.948], [7.847, 6.158, 12.213], [5.599, 0.946, 6.162], [9.341, 0.075, 5.839], [2.42, 10.36, 11.313], [7.541, 5.536, 7.518], [2.897, 3.779, 6.401], [6.362, 4.86, 13.913], [0.413, 10.182, 5.577], [8.28, 0.438, 8.777], [1.755, 7.8, 11.623], [4.138, 5.215, 8.239], [7.196, 8.347, 5.965], [0.012, 8.417, 9.751], [9.75, 1.248, 13.902], [3.645, 2.186, 10.654], [3.784, 0.807, 11.397], [0.652, 8.026, 8.238], [8.357, 9.504, 13.9], [1.435, 9.415, 7.817], [3.192, 10.084, 5.928], [8.231, 4.339, 5.276], [1.785, 1.83, 13.502], [5.116, 2.912, 7.702], [6.744, 0.899, 8.492], [8.33, 6.626, 9.721], [7.1, 5.345, 5.958], [7.702, 2.66, 7.003], [7.386, 6.855, 8.461], [3.75, 7.833, 9.564], [7.171, 6.848, 5.278], [0.807, 7.163, 10.51], [4.468, 6.261, 9.464], [7.438, 6.064, 13.796], [7.616, 1.851, 11.676], [4.438, 9.239, 9.477], [9.833, 10.139, 13.904], [0.278, 2.32, 13.261], [1.708, 10.411, 6.56], [7.702, 8.119, 7.495], [9.097, 1.572, 5.188], [4.897, 4.49, 14.548], [6.898, 7.446, 14.412], [4.488, 10.1, 8.158], [6.295, 1.896, 7.3], [10.417, 7.2, 7.149], [4.429, 0.866, 12.866], [5.653, 8.899, 5.983], [4.717, 10.113, 6.548], [10.487, 3.394, 6.49], [4.249, 5.38, 10.726], [7.382, 8.864, 15.094], [6.091, 9.77, 15.326], [4.434, 6.382, 22.734], [6.188, 2.943, 19.086], [4.778, 6.312, 17.292], [5.873, 9.885, 21.208], [10.073, 2.727, 17.548], [4.382, 5.76, 15.362], [0.905, 6.367, 19.084], [7.466, 1.059, 18.62], [2.15, 8.13, 18.605], [8.31, 8.744, 16.461], [5.989, 1.261, 17.193], [6.12, 6.316, 19.092], [1.992, 6.384, 22.683], [0.622, 2.884, 21.202], [9.685, 9.884, 22.734], [4.758, 1.135, 20.916], [3.684, 2.144, 18.414], [3.601, 1.812, 14.345], [4.944, 3.08, 15.494], [10.007, 8.134, 20.92], [4.928, 9.927, 16.982], [4.759, 8.133, 20.921], [3.617, 0.585, 15.891], [10.008, 4.635, 20.918], [9.992, 9.902, 17.302], [1.992, 2.884, 22.676], [5.856, 8.027, 17.235], [8.538, 4.632, 22.311], [5.876, 2.884, 21.213], [7.662, 4.801, 18.593], [9.685, 6.383, 22.734], [7.408, 8.096, 18.549], [3.754, 4.436, 17.605], [4.758, 4.633, 20.92], [2.034, 1.132, 20.721], [8.59, 6.511, 18.435], [0.623, 6.385, 21.208], [1.992, 9.888, 22.681], [3.286, 4.631, 22.308], [7.243, 2.886, 22.69], [7.286, 4.629, 20.727], [3.354, 6.515, 18.716], [2.032, 4.8, 18.62], [1.798, 8.197, 15.384], [7.286, 1.139, 20.727], [0.996, 2.916, 19.07], [7.285, 8.134, 20.726], [4.433, 9.883, 22.732], [3.286, 1.132, 22.306], [8.829, 1.151, 17.066], [5.872, 6.382, 21.21], [8.833, 5.79, 14.554], [3.287, 8.132, 22.31], [7.243, 9.887, 22.681], [8.637, 9.788, 18.81], [2.036, 4.635, 20.722], [3.93, 3.769, 13.467], [8.537, 8.133, 22.31], [9.686, 2.882, 22.731], [10.007, 1.133, 20.916], [3.344, 9.833, 18.475], [0.834, 1.073, 17.148], [4.434, 2.881, 22.735], [3.343, 8.05, 16.614], [2.451, 9.118, 13.72], [2.168, 0.955, 18.647], [7.243, 6.385, 22.683], [0.801, 9.855, 19.096], [1.007, 4.282, 16.85], [2.035, 8.133, 20.726], [0.623, 9.884, 21.206], [8.538, 1.133, 22.311], [8.689, 2.926, 18.935], [3.201, 3.75, 9.651], [0.177, 9.621, 15.172], [10.322, 5.014, 15.407], [0.743, 2.367, 9.82], [6.902, 0.248, 11.256], [0.519, 5.514, 7.854], [9.034, 4.296, 16.716], [6.237, 4.662, 17.154], [0.092, 3.705, 14.105], [0.782, 8.285, 17.134], [9.401, 9.324, 10.929], [5.084, 3.004, 17.497], [6.104, 9.941, 18.97], [1.006, 6.437, 15.032], [4.465, 3.802, 11.702]]}, "run_times": ["melt and quench of 2 cells with the learned potential PET-MAD, 64 runs (160 atoms): 2,686 to 5,239 s each on 4 vCPUs (AMD EPYC, Intel Xeon).", "r²SCAN relaxation, 127 runs (160 atoms): 99 to 911 s each on 16 vCPUs (AMD EPYC, Intel Xeon).", "HSE06 single point, 3 runs (160 atoms): 622 to 738 s each on 16 vCPUs (Intel Xeon)."]}